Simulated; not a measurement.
{"formula": "Ag2Co2US6", "space_group": "C2/m", "property": "band gap", "method": {"name": "HSE06, without phonons or spin–orbit coupling", "program": "dft", "known_error": "We have no test on such magnets, and in our tests on four magnetic dioxides of actinides HSE06 missed the measured gap by 0.3 eV on average."}, "notes": ["The least direct gap is taken within one spin.", "HSE06's band edges were sought on its k-mesh, at points where the ground state's bands lie at or near their edges, and where its own levels pointed to a narrower gap. So a place that symmetry doesn't fix is usually taken from those bands, and is only rough.", "HSE06 can open a false gap in a magnetic chalcogenide, pnictide or intermetallic compound of V, Cr, Fe, Co or Ni that is really a metal, or make a real gap far too wide: in one of our tests three times the measured one.", "HSE06 with spin–orbit coupling isn't set up here for magnets.", "Spin–orbit coupling, which is left out, splits a partly filled f shell, and may change this gap markedly.", "Coordinates of k are in the reciprocal axes of the conventional cell.", "The remaining notes are on the crystal's structure and ground state.", "A partly filled 5f shell has several states in r²SCAN, and a calculation can end in one that is up to 0.1 eV per atom above the lowest, with another gap and another ranking of the magnetic orders.", "The ground state's moments on uranium are the spins alone, without the orbital moments that spin–orbit coupling brings. The real moments on uranium, and their order, may be quite different, or they may vanish.", "r²SCAN puts the filled 5f levels of uranium too high and the empty ones too low, which can close a gap, and then makes its magnetic order unreliable.", "Without a U, r²SCAN can turn an insulating sulfide or selenide with moments into a metal, as r²SCAN did GaV₄S₈ in our tests, though most such metals had no gap in HSE06 either.", "r²SCAN can give a metal moments that are too large, or that the real one lacks, and can choose the wrong order."], "caution": "The crystal's structure or ground state is in some doubt; see the notes after the results.", "values": {"band_gap_eV": 0.51, "gap_type": "indirect, but nearly direct", "valence_top_at": "near k = (0.52, 0, −0.16)", "conduction_bottom_at": "near k = (0.68, 0, −0.34)", "least_direct_gap_eV": 0.54, "least_direct_gap_at": "near k = (0.58, 0, −0.23)", "band_gap_with_spin_orbit_eV": null}, "structure": {"cell": {"a": 5.98, "b": 10.433, "c": 6.586, "beta": 103.18}, "sites": [["Ag", "4g", 0, 0.1394, 0], ["Co", "4h", 0, 0.3345, 0.5], ["U", "2c", 0, 0, 0.5], ["S", "4i", 0.3269, 0, 0.289], ["S", "8j", 0.2358, 0.1902, 0.7111]], "relaxed_in": "r²SCAN", "starting_structure": "a calculated one from the Alexandria database"}, "ground_state": {"method": "r²SCAN", "program": "dft", "energy_above_hull_meV_per_atom": 65, "band_gap_eV": 0.0, "band_gap_with_spin_orbit_eV": 0.0, "magnetic_order": "ferromagnetic", "kind_of_order_is_decided_in_this_method": false}, "notes_on_the_results": {"notes": ["At their nearest, the two edges' k-points lie 0.22 Å⁻¹ apart.", "Both edges belong to the majority spin.", "The structure was relaxed as a metal's, since r²SCAN leaves it no gap.", "The remaining notes are on the crystal's structure and ground state.", "The magnetic order is undecided, since an order that lay near or below parallel spins in rougher runs has no final run on this structure."]}, "run_times": {"this_property": ["HSE06 single point with band energies, 4 runs (11 atoms, 80 k-points, spin-polarised): from 10 min to 22 min (both of those: bands at 16 k-points) on 16 vCPUs, summing to 56 min.", "PBEsol+U single point, 2 runs (11 atoms, 18 k-points, spin-polarised): 19 s to 2.1 min each on 4 vCPUs (Intel Xeon).", "PBEsol+U search for the lowest filling of the orbitals (11 atoms, 18 k-points, spin-polarised, light settings): 3.2 min on 4 vCPUs (Intel Xeon).", "Together these used 15 vCPU-hours."]}}